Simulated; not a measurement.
{"formula": "Ti3Nb3Ir2", "space_group": "R32", "property": "orbital make-up of the electronic states", "method": {"name": "r²SCAN, with Löwdin's projections of the states", "program": "our DFT code", "known_error": "In our tests on 61 crystals, our DFT code and VASP agreed within 0.05 eV on a centre and 1 point on a share nine times in ten, but another choice of orbitals often changes a share by 10 to 60% of itself, and typically moves a centre by 0.1 eV, or by 0.3 for an early metal's d and 0.7 for a metal's p."}, "notes": ["Our DFT code projects the states on free atoms' orbitals, made orthogonal by Löwdin's method, and our own script averages over energy, so counts and shares are approximate.", "A shell's centre is the mean energy of the middle 80% of its filled states, over all its element's atoms, and its marks are the means around their 10% and 90% points. Its count includes its share of the bonds, so a formally empty shell has one too.", "Energies are from the Fermi level, and states are counted down to −12 eV, or −17 for Ti 3d and Nb 4d. A shell may have gaps between its marks, so its centre is a mean and needn't be a level. Weight in a distant band can pull a mark far out, and the centre too.", "Densities of states are of both spins, and are converged to about 5%, except beside narrow peaks and in dips. Those at the Fermi level are averaged over about 0.1 eV, so beside a steep edge they take in its tail.", "The rest of the states lies in shells that aren't named, such as most elements' outer s, or in no orbital, as between the atoms. Most metals' empty p shells aren't projected on, so their neighbours' counts and shares take in part of that weight.", "These states are calculated without spin–orbit coupling, which would split Ir 5d."], "structure": {"cell": {"a": 7.159, "c": 8.787}, "sites": [["Ti", "9d", 0.2464, 0, 0], ["Nb", "9e", 0.7459, 0, 0.5], ["Ir", "6c", 0, 0, 0.252]], "relaxed_in": "r²SCAN", "starting_structure": "a calculated one from the Open Quantum Materials Database"}, "values": {"filled_shells": {"Ti 3d": {"electrons_per_atom": 2.9, "centre_eV": -1.53, "lower_mark_eV": -4.0, "upper_mark_eV": -0.3}, "Nb 4d": {"electrons_per_atom": 4.3, "centre_eV": -2.07, "lower_mark_eV": -4.4, "upper_mark_eV": -0.5}, "Ir 5d": {"electrons_per_atom": 7.8, "centre_eV": -3.32, "lower_mark_eV": -4.3, "upper_mark_eV": -1.6}}, "states_at_the_fermi_level_per_eV_per_atom": 0.6, "mean_states_per_eV_per_atom_in_ranges_from_the_fermi_level": {"−1.5 to 0 eV": 1.27, "−0.3 to 0 eV": 0.86, "0 to 0.3 eV": 0.7, "0 to 1.5 eV": 0.85}, "shares_at_the_fermi_level_percent": {"Ti 3d": 39, "Nb 4d": 34, "Ir 5d": 13, "the rest": 15}, "states_at_the_fermi_level_per_eV_per_atom_of_its_element": {"Ti 3d": 0.62, "Nb 4d": 0.55, "Ir 5d": 0.3}}, "ground_state": {"method": "r²SCAN", "program": "our DFT code", "energy_above_hull_meV_per_atom": 0, "magnetic_order": "none"}, "notes_on_the_results": {"notes": ["Within 1.5 eV of the Fermi level the density of states, per eV and atom and averaged over about 0.1 eV, is highest (1.63) at −1.15 eV. It stays above half of that from −1.53 to −0.12 eV, which reaches beyond those 1.5 eV. Within 1.5 eV of the Fermi level it is lowest (0.45) at +0.45 eV."]}, "run_times": {"this_property": ["Our DFT code, r²SCAN single point with density of states (8 atoms, 7×7×7 k-mesh, 13×13×13 k-mesh for the density of states): 24 s on 16 vCPUs (AMD EPYC)."]}}